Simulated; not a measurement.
{"formula": "AgGaS2", "space_group": "Pna2_1", "property": "point defect", "of": {"defect": "interstitial Ga"}, "method": {"name": "HSE06 supercell at one k-point, with the atoms held where r²SCAN left them after a search in PBEsol, and corrected for its size", "program": "VASP 6.6.1, with our DFT code for the band gap and the permittivities, and pydefect 0.10.1 for the correction"}, "notes": ["Charges from +3 to +1 were calculated, in a supercell of 64 atoms whose images lie 12.3 Å apart. There, at one mean-value k-point, away from Γ, VASP relaxed 20 defect structures with PBEsol, and then, with r²SCAN, the best at each charge that the defect held. A relaxation stops, often at its first step in the second functional, once it is predicted to gain under 4 meV more in the first or 8 meV in the second, and that gain is counted. One that runs out of steps may have up to 50 meV left. The size correction (after Kumagai and Oba) uses a static permittivity of 8.7 to 9.1 by axis.", "Only its likeliest places were calculated, so a lower one may have been missed. Only the nearest neighbours are listed, so longer bonds may be left out.", "The remaining notes are on the crystal's structure and ground state.", "r²SCAN puts Cu's and Ag's filled d levels too high, so such a compound's gap is typically 0.6 to 1.1 eV too narrow, and can close."], "caution": "Some of these results are doubtful; see the notes after them.", "structure": {"cell": {"a": 6.631, "b": 8.043, "c": 6.478}, "sites": [["Ag", "4a", 0.0856, 0.1263, 0], ["Ga", "4a", 0.0689, 0.6261, 0.008], ["S", "4a", 0.0589, 0.6083, 0.6545], ["S", "4a", 0.1001, 0.1404, 0.6097]], "relaxed_in": "r²SCAN", "starting_structure": "a guess, made by putting other elements into another crystal's structure, and relaxing or resizing it with learned potentials"}, "values": {"host_band_gap_eV": 2.38, "stable_charges": null, "transition_levels": [{"charges": "+3/+1", "above_valence_band_eV": 0.81, "below_conduction_band_eV": 1.58}, {"charges": "+1/0", "above_valence_band_eV": null, "below_conduction_band_eV": null}]}, "ground_state": {"method": "r²SCAN", "program": "our DFT code", "energy_above_hull_meV_per_atom": 0, "magnetic_order": "none"}, "notes_on_the_results": {"notes": ["VASP then ran HSE06 on five of the defect's structures and on the perfect cell, with the atoms held. Those are the states that were stable in r²SCAN or might become so, and the hybrid hasn't tested any other charge. The valence-band top is the perfect cell's highest level, moved by r²SCAN's step from its k-point to the true top, and the gap of 2.4 eV is HSE06's by our DFT code.", "The study in r²SCAN has these doubts. No charge more negative than +1 was calculated. The defect may rearrange again to take more carriers, so which of those are stable isn't known. The hybrid ran only on its structures, so a level beside a charge of 0 isn't settled here either.", "As the Fermi level rises through the gap, the defect's charge seems to go from +3 to +1, then 0. (+3/+1) lies 0.81 eV above the valence-band top and 1.58 eV below the conduction-band bottom. It takes more than one electron at once (negative U), and there the charge +2 lies 0.32 eV higher. (+1/0) is shallow: no supercell had that charge, and a hydrogen-like model with a calculated band mass of 0.19 free-electron masses binds it by roughly 0.033 eV. No negative state was found to be stable in the gap.", "At a charge of +3, it has 4 S at 2.32 to 2.35 Å, and one Ag atom has moved 4.2 Å away from it. At a charge of +1, it has 6 S at 2.68 to 3.10 Å, 3 Ag at 2.69 to 3.10 Å and 1 Ga at 2.90 Å, and one Ag atom has moved 1.0 Å away from it.", "Where this defect's charge is +3 or +2, an atom has left its site, or a carrier lies some way off, so the defect has no clear centre. The size correction's point charge is then put at whichever of several places, among the defect's parts, makes the correction largest. One point charge describes so extended a defect only roughly, so those energies and their levels are less sure.", "No run was made at a charge of 0, so a deeper state there isn't ruled out. No run was made at a negative charge, since the search stops where PBEsol shows no level of the defect's own for more electrons, so such a state isn't ruled out. At charges of +3 and +1, nine of the structures began with this Ga exchanged with a nearby Ag, or in a further void, between cations. Low-lying results were relaxed at neighbouring charges too. The promising ones were relaxed with r²SCAN too, and were to count only where they lay over 0.05 eV below the best other structure. In VASP's runs with r²SCAN, those led to a lower structure than the rest of the search did, by 0.83 eV at +3 and 0.09 eV at +2. At +2 and +1 the hybrid was run both on the best of those structures and on the best other one, and took the lower by its own energies. At +3 and +2 this Ga has taken the place of one Ag, and lies 0.09 to 0.15 Å from that site. So the defect is there really Ga on Ag's site, with an interstitial Ag 4.16 to 4.20 Å away. At +3 that Ag has 3 S at 2.37 to 2.71 Å and 2 Ag at 2.79 Å. No barrier between the forms was calculated, so a higher one may persist, with other levels. Not every stable charge has that form, and a level between two forms holds only in equilibrium, since the atoms have to change places. At +2 a structure with this Ga on Ag's site and one with it as an ordinary interstitial are about equally low, so which of them the defect takes is uncertain. At +1 two structures with this Ga as an ordinary interstitial are about equally low, so which of them the defect takes is uncertain. Once this Ga has the site of one Ag, and that atom lies about 4.2 Å away or more, the two are taken as separate defects, and aren't counted here. Those may together cost less.", "Another form of this crystal is 3 meV per atom lower, so this one may be unstable to a distortion that this supercell can't hold."], "on_the_method": {"known_error": "This sort of defect wasn't checked systematically, but donors' levels deeper than 0.1 eV were 0.3 eV from measured ones on average, and anion vacancies' 0.5 eV."}}, "run_times": {"this_property": ["Our DFT code, r²SCAN single point (16 atoms, 36 k-points): 17 s on 4 vCPUs (AMD EPYC).", "Our DFT code, HSE06 single point with band energies (16 atoms, 36 k-points, bands at 1 k-point): 1.8 min on 16 vCPUs (AMD EPYC).", "Our DFT code, r²SCAN single point with band energies (16 atoms, 64 k-points, bands at 4 k-points): 21 s on 4 vCPUs (AMD EPYC).", "Our DFT code, r²SCAN DFPT Γ-point phonons, permittivity and Born charges with their ground state (16 atoms, 48 k-points, further k-points of its own for the field's response): 1.9 min on 16 vCPUs (AMD EPYC).", "pydefect, finite-size charge corrections, 31 runs: 1 to 4 s each on 4 vCPUs, summing to 80 s.", "Its runs, timed or not, include those on the perfect crystal, and the semilocal search for the defect's structures."]}}